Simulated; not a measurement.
{"formula": "Y4MgPt", "space_group": "F-43m", "property": "relaxed structure and formation energy", "method": {"name": "r²SCAN", "program": "dft", "known_error": "On alloys and other crystals with few anions or none in our tests, it missed measured formation enthalpies by 0.05 eV per atom and volumes by 1.5% on average. Its competing phases and elements may have used any of our builds. Put on one zero, their energies agreed within 0.13 meV per atom in nine of ten, but about one magnetic run in fifty ended in another state."}, "notes": ["A learned potential took the relaxation's first steps, and DFT finished it. No distortion of lower symmetry was looked for, except any that an order of spins or orbitals brings, so the crystal may be unstable against one.", "The values with spin–orbit coupling rest on a further run, with no atom moved and the spins started along c. All the others leave it out.", "The hull is built from a list of measured and predicted phases of these elements, in the same method. Most of those were relaxed by a learned potential and then loosely by DFT, which in a few left the potential's cell as it was.", "In our tests the cohesive energies of 22 transition metals missed by 0.4 eV per atom on average, and a compound carries its elements' errors in proportion.", "The states at the Fermi level are averaged over about 0.1 eV.", "A label such as Y1 counts that element's sites, in the structure's order.", "The formation energy is relative to hcp Y (ferromagnetic in r²SCAN, unlike the real metal; the moments lower that metal by about 40 meV per Y atom), hcp Mg and fcc Pt.", "Our list of phases has no other structure of this formula, so none was compared.", "The relaxed crystal is itself among the listed phases, one from the Materials Project."], "caution": "Some of these results are doubtful; see the notes after them.", "structure": {"cell": {"a": 13.868}, "sites": [["Y", "16e", 0.0983, 0.0983, 0.0983], ["Y", "24f", 0.3148, 0, 0], ["Y", "24g", 0.5605, 0.25, 0.25], ["Mg", "16e", 0.3292, 0.3292, 0.3292], ["Pt", "16e", 0.892, 0.892, 0.892]], "relaxed_in": "r²SCAN", "before_relaxation": {"source": "a calculated one from the Materials Project", "space_group": "F-43m", "cell": {"a": 13.859}, "sites": [["Y", "16e", 0.0987, 0.0987, 0.0987], ["Y", "24f", 0.3144, 0, 0], ["Y", "24g", 0.5609, 0.25, 0.25], ["Mg", "16e", 0.3292, 0.3292, 0.3292], ["Pt", "16e", 0.8923, 0.8923, 0.8923]]}}, "values": {"formation_energy_eV_per_atom": -0.553, "energy_above_hull_meV_per_atom": 0, "cohesive_energy_eV_per_atom": 4.53, "band_gap_eV": 0.0, "states_at_fermi_level_per_eV_per_atom": 0.96, "unenhanced_sommerfeld_coefficient_mJ_per_K2_per_mol_of_atoms": 2.27, "density_g_per_cm3": 5.73, "volume_Å3_per_atom": 27.78, "magnetic_order": "ferromagnetic", "kind_of_order_is_decided_in_this_method": false, "net_moment_μB_per_formula_unit": 0.49, "formation_energy_with_spin_orbit_eV_per_atom": -0.551, "band_gap_with_spin_orbit_eV": 0.0, "dimensions_of_bonding": 3, "is_polar": false, "nearest_neighbours_Å": {"Y–Pt": 2.86, "Mg–Mg": 3.11, "Y–Mg": 3.36}, "neighbours": {"Y1": "3 Pt at 2.87 Å, 3 Mg at 3.50 Å and 6 Y (3 at 3.57 and 3 at 3.70 Å)", "Y2": "2 Mg at 3.36 Å, 2 Pt at 3.57 Å and 10 Y (2 at 3.57, 4 at 3.63 and 4 at 3.68 Å)", "Y3": "2 Pt at 2.86 Å (153° apart), 2 Mg at 3.56 Å and 10 Y (4 at 3.68, 2 at 3.70 and 4 at 3.72 Å)", "Mg": "3 Mg at 3.11 Å and 9 Y (3 at 3.36, 3 at 3.50 and 3 at 3.56 Å) [icosahedron]", "Pt": "9 Y (3 at 2.86, 3 at 2.87 and 3 at 3.57 Å)"}, "lowest_mixture_of_other_formulas": [{"formula": "Y9Mg4Pt", "space_group": "P6_3/mmc", "share_of_atoms": 0.583, "formation_energy_eV_per_atom": -0.289, "structure_is_by_analogy": true}, {"formula": "Y2Pt", "space_group": "Pnma", "share_of_atoms": 0.25, "formation_energy_eV_per_atom": -0.998, "structure_is_from": "the Materials Project"}, {"formula": "Y3Pt", "space_group": "Pnma", "share_of_atoms": 0.167, "formation_energy_eV_per_atom": -0.756, "structure_is_from": "the Materials Project"}], "energy_above_that_mixture_meV_per_atom": -9}, "notes_on_the_results": {"notes": ["The magnetic order is undecided, since a rougher run with opposed spins, which are slight within the atomic spheres, ended near or below parallel spins and wasn't followed up. DFT often gives a metal weak moments that the real one lacks, so this one's may not be real.", "Its states at the Fermi level have no value with spin–orbit coupling, since the ground state and the further runs with it and without it don't all have the same net moment, which may or may not be the coupling's doing."]}, "run_times": {"relaxation_and_ground_state": ["The learned potential PET-MAD, first guess at the structure, which DFT may not use (24 atoms): 14 s on 4 vCPUs (AMD EPYC).", "r²SCAN single point, 6 runs (24 atoms, spin-polarised): from 11 s (16 k-points) to 1.9 min (4×4×4 k-mesh, light settings) on 16 vCPUs, summing to 4.3 min.", "r²SCAN single point, 5 runs (24 atoms): from 14 s (4×4×4 k-mesh, light settings) to 2.0 min (4×4×4 k-mesh, spin-polarised, light settings) on 4 vCPUs, summing to 7.3 min.", "r²SCAN single point, 3 runs (spin-polarised, light settings): from 4 s to 8 s (both of those: 24 atoms, 4×4×4 k-mesh) on one H100 GPU, summing to 17 s.", "r²SCAN relaxation (24 atoms, 4×4×4 k-mesh, spin-polarised, 4 steps): 3.7 min on 4 vCPUs (Intel Xeon Platinum 8488C).", "r²SCAN relaxation (24 atoms, 4×4×4 k-mesh, spin-polarised, 4 steps): 42 s on 16 vCPUs (AMD EPYC).", "r²SCAN single point with band energies (24 atoms, 5×5×5 k-mesh, bands at 32 k-points, spin-polarised): 48 s on 16 vCPUs (AMD EPYC).", "r²SCAN single point with density of states (24 atoms, 3×3×3 k-mesh, 6×6×6 k-mesh for the density of states, spin-polarised): 25 s on 16 vCPUs (AMD EPYC).", "r²SCAN+SOC single point with density of states (24 atoms, 3×3×3 k-mesh, 6×6×6 k-mesh for the density of states): 9.0 min on 4 vCPUs (Intel Xeon 6975P-C).", "Together these used 3.0 vCPU-hours and 17 s of an H100."]}}